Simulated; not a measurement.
{"material": "amorphous Ta₂₇Te₇₃ oxide", "nominal_atomic_percent": {"O": 68.1, "Ta": 8.61, "Te": 23.29}, "how_its_cells_were_made": "The learned potential PET-MAD-S 1.6 cooled 6 melts of about 98 atoms (starting temperature 3600 to 4200 K) at 79 to 91 K/ps, with its pressure corrected to DFT's, to 45% of their starting temperature, and then to 300 K in a few ps. VASP, in r²SCAN+rVV10 without spin, then relaxed each glass's atoms and volume at 0 K. Springs kept the hot anions from pairing. So fast a quench leaves more disorder than a real glass has, and the composition may really crystallise or unmix.", "cell": "Number 6 of 6. One cell's values scatter about the glass's.", "atoms_in_the_cell": {"O": 66, "Ta": 8, "Te": 23}, "structure": {"method": "A learned potential's quench, last relaxed in r²SCAN+rVV10 by our DFT code.", "cubic_cell_side_angstrom": 11.476, "positions_angstrom": {"O": [[2.05, 0.37, 1.61], [5.65, 1.29, 6.99], [9.49, 10.49, 9.38], [7.5, 7.36, 3.45], [8.71, 2.15, 6.26], [3.59, 8.83, 5.56], [7.23, 4.4, 0.95], [5.02, 6.82, 4.98], [4.57, 10.39, 7.69], [0.97, 7.57, 5.42], [5.95, 9.4, 4.35], [5.96, 3.4, 10.06], [11.04, 6.05, 10.54], [0.83, 9.45, 2.58], [7.84, 8.44, 10.96], [11.34, 2.81, 6.53], [8.74, 1.71, 8.99], [3.87, 4.49, 3.29], [0.52, 0.01, 10.59], [10.86, 8.76, 7.62], [5.6, 2.48, 2.51], [10.59, 3.21, 4.23], [9.58, 7.31, 5.35], [6.82, 4.81, 3.7], [1.2, 7.11, 8.72], [1.94, 3.87, 5.4], [4.64, 1.25, 0.23], [7.36, 5.91, 6.09], [11.13, 0.16, 2.9], [9.87, 1.15, 11.44], [4.18, 1.36, 9.19], [8.36, 10.0, 4.72], [2.61, 6.24, 10.56], [11.29, 0.76, 7.97], [3.47, 10.26, 3.35], [2.33, 2.94, 2.22], [3.62, 6.38, 7.45], [8.41, 4.55, 9.64], [1.09, 4.5, 8.0], [7.28, 1.47, 0.76], [1.89, 1.3, 4.19], [2.28, 11.08, 8.54], [1.31, 10.34, 5.24], [8.47, 9.18, 7.16], [10.28, 6.02, 1.89], [0.64, 4.16, 0.74], [4.94, 6.15, 1.75], [4.37, 2.2, 4.94], [2.27, 2.26, 11.01], [8.5, 1.56, 3.72], [7.02, 3.44, 7.62], [2.47, 6.9, 3.05], [3.39, 4.05, 9.31], [6.82, 10.11, 9.01], [5.02, 4.33, 6.37], [8.81, 11.17, 1.86], [11.01, 8.7, 10.4], [5.99, 10.39, 0.39], [0.97, 7.2, 1.06], [0.66, 5.14, 3.56], [6.11, 5.85, 8.57], [2.15, 9.09, 10.63], [9.68, 8.9, 2.72], [11.17, 2.7, 9.55], [4.38, 3.98, 0.61], [5.92, 8.12, 7.25]], "Ta": [[1.04, 7.45, 10.64], [10.32, 0.7, 9.6], [4.17, 2.84, 10.55], [1.79, 10.98, 3.38], [2.45, 5.64, 8.7], [2.91, 2.89, 4.1], [5.46, 6.23, 6.72], [5.87, 4.35, 2.12]], "Te": [[0.14, 4.5, 5.33], [8.99, 1.58, 1.62], [6.18, 9.09, 10.55], [8.82, 3.33, 8.03], [6.7, 5.13, 10.22], [3.8, 0.63, 7.51], [9.89, 9.09, 5.87], [4.42, 8.37, 3.9], [6.45, 9.9, 7.11], [0.46, 7.02, 2.93], [5.73, 0.73, 1.6], [7.7, 9.27, 3.14], [1.84, 8.88, 6.36], [1.15, 2.08, 1.04], [8.27, 5.93, 4.45], [2.33, 10.96, 10.43], [10.42, 4.89, 0.39], [3.13, 5.49, 1.78], [9.91, 1.51, 4.97], [10.66, 10.21, 1.71], [9.62, 8.61, 9.13], [0.91, 2.49, 8.12], [6.11, 2.83, 5.93]]}}, "density": {"method": "The volume that VASP's r²SCAN+rVV10 gave after the learned potential's quench.", "known_error": "It was 4% from the measured density (root mean square) in 45 oxide glasses and dense films.", "g_per_cm3": 5.97}, "thermal_conductivity": {"method": "Calculated by the harmonic theory of Allen and Feldman, in r²SCAN+rVV10 without spin, by our plane-wave PAW DFT code. That relaxed the cell's atoms again at its volume, to 0.003 eV/Å, and found its force constants by perturbation theory, at 500 eV and Γ. They were interpolated to 4×4×4 wavevectors, with the long-ranged forces of the Born charges. A mode's diffusivity sums its couplings to the others by the heat flux, and we gave that sum's delta function a Gaussian's standard deviation of 0.99 meV, which is four spacings of the lower half of the modes. The modes have Bose–Einstein statistics, and the structure is frozen at every temperature. Anharmonicity, the long free paths of sound waves, any electrons' heat and a film's interfaces are left out.", "known_error": "It usually reads low, and it failed its check on films. For about 55 bulk oxide glasses at room temperature, it gave a median 0.8 of the measured value, and 0.65 to 1.1 for eight in ten. About a quarter of those were measured as diffusivities, which we multiplied by our own heat capacities. For 19 oxide and nitride films the median was 0.8 too, but that range was 0.5 to 1.6, and it predicted the changes between one laboratory's films no better than assuming none. In–Zn and In–Ga–Zn oxides read 0.45 to 0.75, and no oxide of Hf or Zr could be checked. Other temperatures are nearly unchecked, and the cold values can be much lower still, as Si₃N₄'s was at 100 K.", "at_300_k_w_per_m_k": 0.507, "along_x_y_and_z_at_300_k_w_per_m_k": [0.486, 0.512, 0.522], "by_temperature_w_per_m_k": {"100 K": 0.286, "150 K": 0.37, "200 K": 0.43, "250 K": 0.474, "300 K": 0.507, "400 K": 0.55, "500 K": 0.575, "600 K": 0.59}}, "dielectric_response": {"method": "Perturbation theory in r²SCAN+rVV10 by our DFT code, on a shifted 2×2×2 mesh, with the ions' part from the harmonic modes at Γ. One soft mode can dominate that part in a cell.", "known_error": "These weren't themselves checked against measurements. In 356 oxide cells both constants were a median 2% above those of a method in VASP, whose static constant erred by about 25% against measured oxides. That one was 1.6 to 1.8 times too high for five of nine films with much La or Zr, and only 0.4 to 0.6 of the four highest measured constants, those of Nb₂O₅, SrTa₂O₆, LaLuO₃ and a bismuth borate.", "electronic_dielectric_constant": 4.39, "static_dielectric_constant": 19.8, "mean_born_charges_e": {"O": -2.32, "Ta": 6.46, "Te": 4.4}}, "run_times": ["r²SCAN+rVV10 relaxation, perturbation theory with a field and Allen–Feldman sums in our DFT code (97 atoms): 704 s on 16 vCPUs (AMD EPYC)."]}